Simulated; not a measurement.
{"material": "amorphous B₆₈Ge₁₆Si₁₆ oxide", "nominal_atomic_percent": {"B": 25.56, "Ge": 6.02, "O": 62.41, "Si": 6.02}, "how_its_cells_were_made": "The learned potential PET-MAD-S 1.6 cooled 6 melts of about 100 atoms (starting temperature 3100 to 4000 K) at 85 to 110 K/ps, with its pressure corrected to DFT's, to 45% of their starting temperature, and then to 300 K in a few ps. VASP, in r²SCAN+rVV10 without spin, then relaxed each glass's atoms and volume at 0 K. Springs kept the hot anions from pairing. So fast a quench leaves more disorder than a real glass has, and the composition may really crystallise or unmix.", "cell": "Number 4 of 6. One cell's values scatter about the glass's.", "atoms_in_the_cell": {"B": 26, "Ge": 6, "O": 63, "Si": 6}, "structure": {"method": "A learned potential's quench, last relaxed in r²SCAN+rVV10 by our DFT code.", "cubic_cell_side_angstrom": 11.024, "positions_angstrom": {"B": [[1.33, 2.1, 10.67], [6.11, 1.78, 1.76], [0.22, 6.5, 5.42], [6.02, 5.42, 3.26], [6.68, 0.49, 3.92], [0.98, 3.57, 2.37], [5.82, 7.13, 8.24], [3.4, 5.13, 8.78], [7.45, 3.75, 2.05], [8.56, 1.45, 5.28], [9.07, 0.5, 1.57], [1.54, 7.06, 3.41], [5.78, 9.26, 4.41], [10.38, 8.78, 4.85], [8.55, 6.61, 1.05], [6.45, 10.27, 8.83], [1.92, 6.65, 10.0], [4.68, 4.82, 1.45], [2.89, 3.06, 1.24], [3.68, 7.16, 7.26], [10.32, 4.66, 7.13], [7.08, 7.2, 4.68], [10.02, 1.63, 10.67], [11.0, 2.86, 8.87], [10.67, 9.23, 10.8], [5.55, 3.8, 8.79]], "Ge": [[4.9, 1.35, 8.02], [2.39, 0.05, 6.95], [9.23, 8.89, 2.11], [2.41, 9.49, 9.9], [8.25, 6.35, 6.98], [0.38, 5.97, 1.1]], "O": [[4.23, 4.09, 8.97], [0.05, 3.28, 3.32], [1.23, 2.6, 9.4], [3.51, 10.22, 0.02], [2.66, 7.77, 9.75], [6.96, 8.57, 4.59], [10.86, 7.8, 5.69], [0.75, 0.6, 7.0], [9.88, 2.32, 9.48], [7.42, 9.35, 8.54], [4.76, 7.85, 7.73], [6.48, 3.05, 1.34], [0.23, 1.55, 0.25], [6.0, 10.37, 10.12], [3.89, 3.89, 0.88], [6.03, 7.05, 9.58], [6.55, 6.41, 7.34], [4.8, 4.98, 2.8], [8.99, 0.97, 0.27], [4.61, 8.68, 4.75], [9.78, 6.28, 1.55], [8.37, 10.39, 1.9], [2.83, 10.11, 8.33], [4.33, 1.3, 9.66], [6.08, 6.43, 4.15], [2.82, 7.69, 6.35], [9.78, 1.11, 2.56], [8.2, 6.68, 5.27], [5.36, 5.68, 0.63], [5.91, 2.78, 7.94], [0.0, 5.5, 6.31], [6.67, 1.48, 2.98], [10.69, 9.08, 1.14], [0.71, 9.78, 10.15], [9.12, 7.48, 7.98], [5.29, 0.94, 1.08], [10.38, 10.08, 5.24], [2.53, 10.18, 5.47], [0.86, 6.21, 4.24], [9.34, 1.16, 6.36], [2.45, 5.43, 9.73], [0.66, 6.69, 10.56], [5.78, 10.51, 3.87], [9.9, 8.39, 3.63], [3.48, 5.86, 7.64], [9.86, 10.04, 7.83], [9.51, 8.91, 10.14], [8.75, 3.39, 1.99], [7.93, 5.86, 0.1], [8.0, 7.75, 1.57], [7.18, 4.86, 2.8], [11.0, 3.69, 7.79], [8.97, 4.81, 7.31], [2.26, 3.13, 2.47], [3.57, 1.35, 6.89], [8.86, 2.56, 4.54], [2.21, 8.16, 3.84], [7.54, 0.59, 4.98], [5.96, 11.0, 7.78], [0.64, 4.26, 1.2], [2.49, 2.14, 0.33], [1.57, 6.79, 2.07], [6.51, 4.45, 9.51]], "Si": [[4.77, 0.2, 10.76], [3.05, 8.7, 5.1], [9.62, 2.62, 3.12], [10.34, 10.95, 6.61], [8.97, 8.96, 8.61], [6.44, 5.75, 10.47]]}}, "density": {"method": "The volume that VASP's r²SCAN+rVV10 gave after the learned potential's quench.", "known_error": "It was 4% from the measured density (root mean square) in 45 oxide glasses and dense films.", "g_per_cm3": 2.35}, "thermal_conductivity": {"method": "Calculated by the harmonic theory of Allen and Feldman, in r²SCAN+rVV10 without spin, by our plane-wave PAW DFT code. That relaxed the cell's atoms again at its volume, to 0.003 eV/Å, and found its force constants by perturbation theory, at 500 eV and Γ. They were interpolated to 4×4×4 wavevectors, with the long-ranged forces of the Born charges. A mode's diffusivity sums its couplings to the others by the heat flux, and we gave that sum's delta function a Gaussian's standard deviation of 1.9 meV, which is four spacings of the lower half of the modes. The modes have Bose–Einstein statistics, and the structure is frozen at every temperature. Anharmonicity, the long free paths of sound waves, any electrons' heat and a film's interfaces are left out.", "known_error": "It usually reads low, and it failed its check on films. For about 55 bulk oxide glasses at room temperature, it gave a median 0.8 of the measured value, and 0.65 to 1.1 for eight in ten. About a quarter of those were measured as diffusivities, which we multiplied by our own heat capacities. For 19 oxide and nitride films the median was 0.8 too, but that range was 0.5 to 1.6, and it predicted the changes between one laboratory's films no better than assuming none. In–Zn and In–Ga–Zn oxides read 0.45 to 0.75, and no oxide of Hf or Zr could be checked. Other temperatures are nearly unchecked, and the cold values can be much lower still, as Si₃N₄'s was at 100 K.", "at_300_k_w_per_m_k": 0.575, "along_x_y_and_z_at_300_k_w_per_m_k": [0.629, 0.534, 0.56], "by_temperature_w_per_m_k": {"100 K": 0.327, "150 K": 0.42, "200 K": 0.485, "250 K": 0.534, "300 K": 0.575, "400 K": 0.639, "500 K": 0.689, "600 K": 0.727}}, "dielectric_response": {"method": "Perturbation theory in r²SCAN+rVV10 by our DFT code, on a shifted 2×2×2 mesh, with the ions' part from the harmonic modes at Γ. One soft mode can dominate that part in a cell.", "known_error": "These weren't themselves checked against measurements. In 356 oxide cells both constants were a median 2% above those of a method in VASP, whose static constant erred by about 25% against measured oxides. That one was 1.6 to 1.8 times too high for five of nine films with much La or Zr, and only 0.4 to 0.6 of the four highest measured constants, those of Nb₂O₅, SrTa₂O₆, LaLuO₃ and a bismuth borate.", "electronic_dielectric_constant": 2.26, "static_dielectric_constant": 3.88, "mean_born_charges_e": {"B": 2.26, "Ge": 3.2, "O": -1.55, "Si": 3.33}}, "run_times": ["r²SCAN+rVV10 relaxation, perturbation theory with a field and Allen–Feldman sums in our DFT code (101 atoms): 430 s on 16 vCPUs (AMD EPYC)."]}